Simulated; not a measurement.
{"material": "amorphous Ta₈₀Si₁₂Zn₈ oxide", "family": "optical oxide films and glasses", "design": {"base": "Ta", "second": "Si", "second_percent": 12, "third": "Zn", "third_percent": 8, "fourth": null, "fourth_percent": 0}, "nominal_atomic_percent": {"O": 69.88, "Si": 3.61, "Ta": 24.1, "Zn": 2.41}, "method": "One cell of this glass, which learned potentials quenched from the melt and DFT then relaxed. One cell's values scatter about the glass's. Springs kept the hot anions from pairing. So fast a quench leaves more disorder than a real glass has, and the composition may really crystallise or unmix. VASP then calculated the cells in r²SCAN+rVV10 at one k-point, without spin. A cell counts as relaxed if no force is over 0.15 eV/Å. A learned potential proposes how the ions follow a strain or a field, and directions in which it slides are pinned. That can leave one cell's modulus a fifth too high. The moduli are Voigt's averages, an upper bound. Neighbours are counted within 1.32 times the cation's usual distance to its three nearest anions, and their means are over the cations. The mean bond length averages each kind of bond's median. The formation energy is from the elements' crystals and molecules, whose runs had their own cutoff and k-meshes, with no correction. The electrons' responses are plain r²SCAN's. The spectrum is of independent electrons on a finer mesh, with the empty bands raised by HSE06's shift. Tauc's line is fitted where α is 30,000 to 200,000 per cm, and no gap is given where it ends well below the cells' lowest transitions. The index is at 633 nm, from ε∞ in a finite field, with that spectrum's dispersion.", "check_against_measurements": {"summary": "Against measurements on dense films and bulk glasses of oxides and oxynitrides, this method's mean error, and its root-mean-square error in a change, were: density 1% low and 5% (45 cases); Young's modulus 18% low and 21% (29 cases); index 1% high and 3% (34 cases); dielectric constant κ 3% low and 37% (76 cases); Tauc gap 13% low and 23% (31 cases, and 1 with no value). Over amorphous materials of all sorts, they were 1% high and 2% for 50 bond lengths, and 1% high and 13% for 53 coordination numbers. No formation energy or thermal conductivity was compared.", "properties": {"density": {"bar": "met", "least_change_taken_as_resolved": "12%"}, "Young's modulus": {"bar": "missed, with an error in a change of 21% (23% among films), against a bar of 11% and 64% for predicting no change", "least_change_taken_as_resolved": "26%"}, "refractive index": {"bar": "missed, with an error in a change of 4.1% among films, against a bar of 3.5% and 19% for predicting no change", "least_change_taken_as_resolved": "7%"}, "dielectric constant κ": {"bar": "missed, with an error in a change of 37% (45% among films), against a bar of 15% and 90% for predicting no change", "least_change_taken_as_resolved": "57%"}, "Tauc gap": {"bar": "missed, with an error in a change of 23%, against a bar of 9% and 39% for predicting no change", "least_change_taken_as_resolved": "26%"}, "mean bond length": {"bar": "missed, with an error in a change of 2.7% among films, against a bar of 2% and 22% for predicting no change", "least_change_taken_as_resolved": "4%"}, "mean coordination number": {"bar": "missed, with an error in a change of 13% (15% among films), against a bar of 10% and 69% for predicting no change", "least_change_taken_as_resolved": "17%"}}}, "atoms_in_the_cell": {"O": 70, "Si": 4, "Ta": 24, "Zn": 2}, "density_g_per_cm3": 6.755, "youngs_modulus_gpa": 89.312, "mean_coordination": 5.333, "mean_bond_length_angstrom": 1.917, "formation_energy_ev_per_atom": -2.957, "static_dielectric_constant": 15.095, "refractive_index": 2.013, "tauc_gap_ev": 4.767, "bulk_modulus_gpa": 63.089, "shear_modulus_gpa": 35.327, "electronic_dielectric_constant": 3.899, "hse06_gap_between_levels_at_gamma_ev": 4.905, "failures": [], "structure_from_the_learned_potential": {"cubic_cell_side_angstrom": 11.216, "positions_angstrom": {"O": [[6.234, 5.753, 1.601], [10.747, 5.135, 1.655], [7.433, 11.162, 6.424], [9.651, 0.079, 2.774], [9.665, 3.734, 8.833], [5.502, 11.064, 8.713], [3.328, 5.241, 3.677], [1.84, 1.9, 3.82], [2.052, 3.281, 7.449], [1.662, 7.344, 3.51], [8.861, 5.166, 0.003], [8.541, 6.198, 6.366], [2.332, 3.717, 1.691], [6.24, 4.554, 10.577], [4.48, 10.499, 0.114], [11.113, 8.107, 10.053], [3.435, 9.809, 2.47], [4.156, 8.204, 4.438], [7.067, 7.712, 11.089], [1.222, 6.36, 0.436], [4.677, 2.372, 8.921], [6.879, 7.124, 4.158], [2.37, 8.906, 0.209], [10.836, 5.634, 9.536], [6.126, 7.913, 6.704], [0.188, 1.983, 8.785], [3.816, 1.081, 6.83], [5.246, 6.862, 9.373], [5.134, 10.292, 5.676], [0.975, 4.722, 4.142], [7.468, 2.268, 9.267], [1.943, 9.107, 5.768], [0.525, 9.44, 8.006], [4.772, 4.561, 7.798], [7.755, 1.447, 4.149], [9.294, 9.254, 6.817], [2.484, 1.452, 10.419], [8.773, 9.452, 10.099], [9.478, 7.729, 0.822], [11.072, 4.748, 7.158], [2.017, 6.388, 5.906], [7.312, 9.738, 4.16], [1.1, 10.344, 3.543], [7.024, 2.713, 1.347], [6.797, 4.275, 5.006], [2.416, 7.66, 8.502], [6.174, 0.46, 2.213], [6.179, 2.291, 6.691], [7.876, 9.765, 1.379], [8.368, 4.651, 2.777], [0.749, 3.476, 10.749], [5.007, 1.739, 0.142], [9.808, 6.215, 4.055], [9.835, 1.572, 10.788], [3.835, 3.299, 5.232], [9.672, 11.176, 8.399], [9.254, 3.886, 5.041], [0.534, 10.802, 10.368], [2.956, 10.451, 9.199], [4.629, 8.017, 1.013], [7.506, 4.883, 8.167], [4.631, 2.551, 2.648], [10.778, 7.228, 7.421], [8.957, 1.931, 6.913], [10.567, 2.61, 3.187], [0.707, 1.032, 1.503], [10.556, 0.393, 5.211], [3.885, 5.498, 0.113], [2.238, 4.875, 9.379], [8.724, 7.213, 8.798]], "Si": [[5.658, 1.848, 1.589], [8.287, 8.703, 0.244], [2.047, 5.946, 4.325], [3.738, 9.364, 0.961]], "Ta": [[9.485, 5.568, 7.926], [3.078, 3.268, 3.438], [10.495, 6.313, 0.09], [9.288, 11.116, 6.514], [0.629, 3.873, 8.671], [7.8, 10.946, 2.874], [2.402, 9.026, 3.901], [5.881, 8.579, 5.045], [5.598, 0.357, 6.94], [6.228, 3.686, 8.945], [0.139, 0.843, 3.415], [0.615, 1.416, 10.935], [1.568, 9.366, 9.765], [2.161, 4.803, 0.166], [7.785, 2.706, 5.472], [7.515, 4.513, 1.122], [9.887, 8.831, 8.654], [3.81, 2.965, 7.047], [9.343, 1.86, 9.008], [1.318, 7.814, 7.007], [10.44, 4.485, 3.385], [5.465, 6.668, 0.059], [4.163, 0.644, 10.0], [8.043, 5.746, 4.624]], "Zn": [[3.652, 6.026, 8.672], [6.801, 6.951, 8.185]]}}, "structure_relaxed_by_dft": {"cubic_cell_side_angstrom": 11.194, "positions_angstrom": {"O": [[6.23, 5.723, 1.609], [10.755, 5.139, 1.643], [7.409, 11.152, 6.435], [9.635, 0.084, 2.769], [9.643, 3.722, 8.805], [5.504, 11.027, 8.703], [3.366, 5.242, 3.673], [1.833, 1.894, 3.814], [2.029, 3.259, 7.415], [1.66, 7.32, 3.485], [8.861, 5.169, 11.182], [8.498, 6.204, 6.357], [2.319, 3.705, 1.683], [6.251, 4.538, 10.569], [4.479, 10.474, 0.119], [11.074, 8.087, 10.028], [3.446, 9.817, 2.488], [4.135, 8.164, 4.433], [7.055, 7.684, 11.064], [1.229, 6.375, 0.409], [4.651, 2.367, 8.907], [6.869, 7.122, 4.129], [2.361, 8.899, 0.231], [10.831, 5.621, 9.495], [6.116, 7.907, 6.695], [0.178, 1.964, 8.769], [3.781, 1.065, 6.842], [5.24, 6.84, 9.359], [5.11, 10.285, 5.631], [1.02, 4.696, 4.114], [7.444, 2.243, 9.254], [1.93, 9.099, 5.757], [0.526, 9.419, 7.993], [4.757, 4.549, 7.785], [7.75, 1.441, 4.154], [9.273, 9.24, 6.793], [2.483, 1.449, 10.398], [8.745, 9.446, 10.08], [9.459, 7.726, 0.834], [11.043, 4.745, 7.113], [2.031, 6.369, 5.9], [7.313, 9.72, 4.172], [1.078, 10.308, 3.514], [7.035, 2.694, 1.371], [6.772, 4.281, 5.001], [2.399, 7.647, 8.509], [6.141, 0.451, 2.239], [6.145, 2.297, 6.697], [7.837, 9.745, 1.373], [8.373, 4.669, 2.774], [0.729, 3.469, 10.717], [5.018, 1.738, 0.136], [9.824, 6.202, 4.086], [9.805, 1.563, 10.788], [3.822, 3.284, 5.218], [9.654, 11.149, 8.374], [9.237, 3.883, 5.042], [0.529, 10.775, 10.343], [2.958, 10.424, 9.182], [4.622, 7.996, 1.034], [7.498, 4.858, 8.157], [4.629, 2.56, 2.637], [10.745, 7.217, 7.405], [8.937, 1.932, 6.906], [10.539, 2.612, 3.191], [0.707, 1.032, 1.501], [10.568, 0.424, 5.211], [3.867, 5.483, 0.099], [2.222, 4.858, 9.345], [8.705, 7.198, 8.793]], "Si": [[5.655, 1.842, 1.594], [8.264, 8.687, 0.246], [2.074, 5.941, 4.313], [3.736, 9.352, 0.983]], "Ta": [[9.457, 5.553, 7.902], [3.068, 3.276, 3.422], [10.482, 6.326, 0.071], [9.273, 11.104, 6.483], [0.619, 3.865, 8.631], [7.789, 10.926, 2.867], [2.393, 9.006, 3.895], [5.866, 8.564, 5.031], [5.569, 0.353, 6.926], [6.21, 3.663, 8.929], [0.154, 0.846, 3.407], [0.609, 1.411, 10.906], [1.575, 9.332, 9.754], [2.135, 4.79, 0.156], [7.77, 2.71, 5.471], [7.52, 4.495, 1.109], [9.855, 8.828, 8.632], [3.798, 2.957, 7.031], [9.321, 1.842, 9.002], [1.312, 7.799, 6.994], [10.436, 4.488, 3.376], [5.452, 6.645, 0.074], [4.162, 0.633, 9.981], [8.026, 5.737, 4.603]], "Zn": [[3.641, 6.022, 8.655], [6.792, 6.945, 8.174]]}}, "run_times": ["melt and quench on the learned potential PET-MAD-S 1.6 (with VASP's single points, to correct its pressure), 6 runs (99 to 100 atoms): 6,594 to 7,176 s each on 4 vCPUs (AMD EPYC).", "r²SCAN+rVV10 relaxation in VASP, 6 runs (99 to 100 atoms): 624 to 4,375 s each on 16 vCPUs (AMD EPYC, Intel Xeon).", "r²SCAN response to a field in VASP, 4 runs (99 to 100 atoms): 1,636 to 3,107 s each on 16 vCPUs (AMD EPYC, Intel Xeon).", "r²SCAN+rVV10 force constants in VASP, 4 runs (99 to 100 atoms): 1,343 to 1,596 s each on 16 vCPUs (AMD EPYC, Intel Xeon).", "r²SCAN+rVV10 elastic constants in VASP, 5 runs (99 to 100 atoms): 1,626 to 2,378 s each on 16 vCPUs (AMD EPYC).", "HSE06 levels in VASP, 4 runs (99 to 100 atoms): 272 to 314 s each on 16 vCPUs (AMD EPYC, Intel Xeon).", "r²SCAN optical spectrum in VASP, 4 runs (99 to 100 atoms): 606 to 875 s each on 16 vCPUs (AMD EPYC, Intel Xeon).", "r²SCAN+rVV10 elastic constants in VASP, with no result: 2,348 s on 16 vCPUs (AMD EPYC)."]}